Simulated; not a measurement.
{"formula": "FePd2F8", "space_group": "C2/m", "property": "altermagnetism and spin splitting", "method": {"name": "r²SCAN+U (U = 2.5 eV on Fe)", "program": "dft", "known_error": "Its classing of a given order agreed with a second analysis for all 137 antiferromagnets in our tests, so it is as sure as the calculated order and structure."}, "notes": ["The remaining notes are on the crystal's structure and ground state.", "r²SCAN+U can choose the wrong magnetic order, or give one to a crystal that really has none."], "caution": "The crystal's structure or ground state is in some doubt; see the notes after the results.", "structure": {"cell": {"a": 8.863, "b": 6.612, "c": 4.849, "beta": 97.93}, "sites": [["Fe", "2a", 0, 0, 0], ["Pd", "4i", 0.3753, 0, 0.7502], ["F", "4i", 0.1517, 0, 0.7524], ["F", "4i", 0.4067, 0, 0.2598], ["F", "8j", 0.1188, 0.2008, 0.2328]], "relaxed_in": "r²SCAN+U (U = 2.5 eV on Fe)", "starting_structure": "a calculated one from the Alexandria database"}, "values": {"is_altermagnet": false, "largest_spin_moment_within_a_sphere_μB": 4.05}, "ground_state": {"method": "r²SCAN+U", "program": "dft", "energy_above_hull_meV_per_atom": 82, "magnetic_order": "antiferromagnetic"}, "notes_on_the_results": {"notes": ["In the calculated order, spins are parallel out to 4.85 Å, and opposed in half of the Fe–Fe pairs at 5.53 Å and in all at 6.61 Å. The real crystal's pattern can be another.", "It isn't an altermagnet, since a translation takes one spin's atoms to the other's, which makes the two spins' bands the same at every k-point. None of the orders that were searched is one.", "The remaining notes are on the crystal's structure and ground state.", "The crystal comes out as a metal with its U, which suits insulators: a U favours moments, and an order of charges or orbitals that would open a gap can be missed."]}}